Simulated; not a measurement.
{"material": "amorphous Hf₀.₇Sn₀.₃O₂ on 4H-SiC", "family": "amorphous insulators on GaN and silicon carbide", "design": {"channel": "4H-SiC", "host": "Hf", "guest": "Sn", "share": 0.3, "nitrogen": 0}, "what": "one periodic stack of amorphous Hf₀.₇Sn₀.₃O₂ and 4H-SiC(0001), with two interfaces", "formula": "Hf23Sn10C120H24O78Si120", "method": "Quenched from the melt with the learned potential PET-MAD, and partly relaxed in r²SCAN with the channel's inner planes held. The barriers use this stack's line-up, HSE06 edges for the channel, and dielectric-dependent PBE0 edges for the vibrating glass. The channel is two mirrored halves, whose backs are capped with hydrogen and face each other across a gap.", "check_against_measurements": {"summary": "Barriers for holes were compared with 18 photoemission values from three groups, mostly of simple oxides on GaN. A change of insulator within one group's values was 0.63 eV off, against 1.03 eV for predicting no change, but among the metal oxides alone it was hardly better than predicting no change. Barriers for electrons failed the same check (1.6 eV off, no better than no change), and oxynitrides, the interface's own dipole and the other properties are unchecked.", "properties": {"barrier for holes": {"bar": "missed, with an error in a change of 0.63 eV, where 0.5 was allowed and predicting no change gives 1.03", "least_change_taken_as_resolved": "0.65 eV"}}, "failed": {"barrier for electrons": "an error in a change of 1.63 eV, against a bar of 0.50 and 1.60 for predicting no change"}}, "known_limit": "Against 12 measured cases on GaN and SiC, ten of this method's conduction edges were within about 0.8 eV, as often high as low. MgO's was about 3 eV too low, and that of an oxide of Al and Ti 1.5 eV too high. So a change in the barrier for electrons between insulators was no better than predicting none.", "caveats": ["By our own rule, a cell is partly crystallised if its cations' strongest Bragg peak is over half a perfect crystal's. Glassy ones have 0.15 to 0.4 of it, and some lie between.", "The hybrid's gaps of these glasses can miss those of real films by about 2 eV either way. Silica's is 9.9 eV against a measured 8.9 (Afanas'ev and Stesmans, 2000), and MgO's barriers on GaN are 2.3 eV for holes and 0.1 for electrons, against a measured 1.2 and 2.8 (Supardan and colleagues, 2019)."], "against_photoemission": "This very pair wasn't compared. In the check's HfO₂ on 4H-SiC, the insulator's conduction edge over the channel's valence edge is 0.23 eV above one group's measured value, and the barrier for holes is 0.57 eV above one group's measured value. This design may miss by another amount.", "quench_ps": 13.8, "partly_crystallised": false, "strongest_bragg_peak_of_the_cations": 0.408, "barriers_ev": {"electrons": -0.448, "holes": 2.281}, "r2scan_gap_at_one_k_point_ev": 2.086, "largest_force_left_ev_angstrom": 0.059, "structure_from_learned_potential": {"lattice_angstrom": [[9.228, 5.328, 0.0], [-9.228, 5.328, 0.0], [0.0, 0.0, 43.723]], "sites_fractional": [["Si", 0.9985, 0.4989, 0.6272], ["Si", 0.1649, 0.8308, 0.6264], ["Si", 0.9989, 0.9991, 0.6268], ["Si", 0.1608, 0.3296, 0.6281], ["Si", 0.3321, 0.6668, 0.6268], ["Si", 0.3303, 0.1666, 0.6259], ["Si", 0.4986, 0.4987, 0.6279], ["Si", 0.6676, 0.8321, 0.627], ["Si", 0.4956, 0.999, 0.6265], ["Si", 0.663, 0.3314, 0.6273], ["Si", 0.8326, 0.6692, 0.6285], ["Si", 0.8271, 0.1633, 0.627], ["C", 0.1658, 0.6658, 0.6121], ["C", 0.33, 0.9987, 0.6123], ["C", 0.1643, 0.1661, 0.6122], ["C", 0.3306, 0.4985, 0.6138], ["C", 0.5, 0.8333, 0.613], ["C", 0.498, 0.333, 0.6125], ["C", 0.6646, 0.6652, 0.6127], ["C", 0.8319, 0.9986, 0.6124], ["C", 0.662, 0.1653, 0.6123], ["C", 0.831, 0.4998, 0.6138], ["C", 0.9999, 0.8327, 0.6126], ["C", 0.9959, 0.3312, 0.6129], ["Si", 0.1665, 0.6665, 0.5691], ["Si", 0.3326, 0.9998, 0.5691], ["Si", 0.1661, 0.1667, 0.5693], ["Si", 0.3327, 0.4996, 0.5699], ["Si", 0.5003, 0.8334, 0.5694], ["Si", 0.4998, 0.3335, 0.5693], ["Si", 0.6664, 0.6663, 0.5696], ["Si", 0.8331, 0.9997, 0.5694], ["Si", 0.6659, 0.1666, 0.5693], ["Si", 0.8327, 0.5, 0.57], ["Si", 0.9999, 0.8331, 0.5694], ["Si", 0.9993, 0.3329, 0.5697], ["C", 0.1667, 0.5, 0.5549], ["C", 0.3333, 0.8333, 0.5549], ["C", 0.1667, 1.0, 0.5549], ["C", 0.3333, 0.3333, 0.5549], ["C", 0.5, 0.6667, 0.5549], ["C", 0.5, 0.1667, 0.5549], ["C", 0.6667, 0.5, 0.5549], ["C", 0.8333, 0.8333, 0.5549], ["C", 0.6667, 1.0, 0.5549], ["C", 0.8333, 0.3333, 0.5549], ["C", 0.0, 0.6667, 0.5549], ["C", 0.0, 0.1667, 0.5549], ["Si", 0.1667, 0.5, 0.5116], ["Si", 0.3333, 0.8333, 0.5116], ["Si", 0.1667, 1.0, 0.5116], ["Si", 0.3333, 0.3333, 0.5116], ["Si", 0.5, 0.6667, 0.5116], ["Si", 0.5, 0.1667, 0.5116], ["Si", 0.6667, 0.5, 0.5116], ["Si", 0.8333, 0.8333, 0.5116], ["Si", 0.6667, 1.0, 0.5116], ["Si", 0.8333, 0.3333, 0.5116], ["Si", 0.0, 0.6667, 0.5116], ["Si", 0.0, 0.1667, 0.5116], ["C", 0.1667, 0.6667, 0.4972], ["C", 0.3333, 0.0, 0.4972], ["C", 0.1667, 0.1667, 0.4972], ["C", 0.3333, 0.5, 0.4972], ["C", 0.5, 0.8333, 0.4972], ["C", 0.5, 0.3333, 0.4972], ["C", 0.6667, 0.6667, 0.4972], ["C", 0.8333, 0.0, 0.4972], ["C", 0.6667, 0.1667, 0.4972], ["C", 0.8333, 0.5, 0.4972], ["C", 0.0, 0.8333, 0.4972], ["C", 0.0, 0.3333, 0.4972], ["Si", 0.1667, 0.6667, 0.454], ["Si", 0.3333, 0.0, 0.454], ["Si", 0.1667, 0.1667, 0.454], ["Si", 0.3333, 0.5, 0.454], ["Si", 0.5, 0.8333, 0.454], ["Si", 0.5, 0.3333, 0.454], ["Si", 0.6667, 0.6667, 0.454], ["Si", 0.8333, 0.0, 0.454], ["Si", 0.6667, 0.1667, 0.454], ["Si", 0.8333, 0.5, 0.454], ["Si", 0.0, 0.8333, 0.454], ["Si", 0.0, 0.3333, 0.454], ["C", 1.0, 0.5, 0.4397], ["C", 0.1667, 0.8333, 0.4397], ["C", 0.0, 0.0, 0.4397], ["C", 0.1667, 0.3333, 0.4397], ["C", 0.3333, 0.6667, 0.4397], ["C", 0.3333, 0.1667, 0.4397], ["C", 0.5, 0.5, 0.4397], ["C", 0.6667, 0.8333, 0.4397], ["C", 0.5, 1.0, 0.4397], ["C", 0.6667, 0.3333, 0.4397], ["C", 0.8333, 0.6667, 0.4397], ["C", 0.8333, 0.1667, 0.4397], ["Si", 1.0, 0.5, 0.3964], ["Si", 0.1667, 0.8333, 0.3964], ["Si", 0.0, 0.0, 0.3964], ["Si", 0.1667, 0.3333, 0.3964], ["Si", 0.3333, 0.6667, 0.3964], ["Si", 0.3333, 0.1667, 0.3964], ["Si", 0.5, 0.5, 0.3964], ["Si", 0.6667, 0.8333, 0.3964], ["Si", 0.5, 1.0, 0.3964], ["Si", 0.6667, 0.3333, 0.3964], ["Si", 0.8333, 0.6667, 0.3964], ["Si", 0.8333, 0.1667, 0.3964], ["C", 0.1667, 0.6667, 0.382], ["C", 0.3333, 0.0, 0.382], ["C", 0.1667, 0.1667, 0.382], ["C", 0.3333, 0.5, 0.382], ["C", 0.5, 0.8333, 0.382], ["C", 0.5, 0.3333, 0.382], ["C", 0.6667, 0.6667, 0.382], ["C", 0.8333, 0.0, 0.382], ["C", 0.6667, 0.1667, 0.382], ["C", 0.8333, 0.5, 0.382], ["C", 0.0, 0.8333, 0.382], ["C", 0.0, 0.3333, 0.382], ["H", 0.1667, 0.6667, 0.3575], ["H", 0.3333, 0.0, 0.3575], ["H", 0.1667, 0.1667, 0.3575], ["H", 0.3333, 0.5, 0.3575], ["H", 0.5, 0.8333, 0.3575], ["H", 0.5, 0.3333, 0.3575], ["H", 0.6667, 0.6667, 0.3575], ["H", 0.8333, 0.0, 0.3575], ["H", 0.6667, 0.1667, 0.3575], ["H", 0.8333, 0.5, 0.3575], ["H", 0.0, 0.8333, 0.3575], ["H", 0.0, 0.3333, 0.3575], ["Si", 0.0008, 0.5047, 0.0005], ["Si", 0.1657, 0.8397, 0.9982], ["Si", 0.9999, 0.0013, 0.9996], ["Si", 0.1688, 0.337, 0.9988], ["Si", 0.3351, 0.6701, 0.9996], ["Si", 0.3397, 0.1752, 0.0008], ["Si", 0.5035, 0.5049, 0.0003], ["Si", 0.6661, 0.84, 0.0003], ["Si", 0.4964, 0.0012, 0.9982], ["Si", 0.6704, 0.34, 0.9986], ["Si", 0.8357, 0.6725, 0.0009], ["Si", 0.8355, 0.1743, 0.9993], ["C", 0.1686, 0.673, 0.0131], ["C", 0.3331, 0.0032, 0.0137], ["C", 0.1677, 0.1694, 0.0134], ["C", 0.3345, 0.5029, 0.0138], ["C", 0.4999, 0.8378, 0.0143], ["C", 0.5052, 0.3396, 0.0149], ["C", 0.6683, 0.6737, 0.0141], ["C", 0.8348, 0.0055, 0.0137], ["C", 0.6657, 0.1695, 0.0125], ["C", 0.8339, 0.5039, 0.0147], ["C", 0.0023, 0.838, 0.0147], ["C", 0.0023, 0.3375, 0.014], ["Si", 0.1671, 0.6683, 0.057], ["Si", 0.3332, 0.0001, 0.0572], ["Si", 0.1666, 0.167, 0.0571], ["Si", 0.3332, 0.5003, 0.0572], ["Si", 0.5, 0.8343, 0.0574], ["Si", 0.5013, 0.3344, 0.0577], ["Si", 0.6668, 0.668, 0.0575], ["Si", 0.8336, 0.001, 0.0573], ["Si", 0.6661, 0.167, 0.0567], ["Si", 0.833, 0.5003, 0.0576], ["Si", 0.0009, 0.8343, 0.0576], ["Si", 0.0004, 0.3338, 0.0573], ["C", 0.1667, 0.5, 0.0719], ["C", 0.3333, 0.8333, 0.0719], ["C", 0.1667, 1.0, 0.0719], ["C", 0.3333, 0.3333, 0.0719], ["C", 0.5, 0.6667, 0.0719], ["C", 0.5, 0.1667, 0.0719], ["C", 0.6667, 0.5, 0.0719], ["C", 0.8333, 0.8333, 0.0719], ["C", 0.6667, 1.0, 0.0719], ["C", 0.8333, 0.3333, 0.0719], ["C", 0.0, 0.6667, 0.0719], ["C", 0.0, 0.1667, 0.0719], ["Si", 0.1667, 0.5, 0.1152], ["Si", 0.3333, 0.8333, 0.1152], ["Si", 0.1667, 1.0, 0.1152], ["Si", 0.3333, 0.3333, 0.1152], ["Si", 0.5, 0.6667, 0.1152], ["Si", 0.5, 0.1667, 0.1152], ["Si", 0.6667, 0.5, 0.1152], ["Si", 0.8333, 0.8333, 0.1152], ["Si", 0.6667, 1.0, 0.1152], ["Si", 0.8333, 0.3333, 0.1152], ["Si", 0.0, 0.6667, 0.1152], ["Si", 0.0, 0.1667, 0.1152], ["C", 0.1667, 0.6667, 0.1296], ["C", 0.3333, 0.0, 0.1296], ["C", 0.1667, 0.1667, 0.1296], ["C", 0.3333, 0.5, 0.1296], ["C", 0.5, 0.8333, 0.1296], ["C", 0.5, 0.3333, 0.1296], ["C", 0.6667, 0.6667, 0.1296], ["C", 0.8333, 0.0, 0.1296], ["C", 0.6667, 0.1667, 0.1296], ["C", 0.8333, 0.5, 0.1296], ["C", 0.0, 0.8333, 0.1296], ["C", 0.0, 0.3333, 0.1296], ["Si", 0.1667, 0.6667, 0.1728], ["Si", 0.3333, 0.0, 0.1728], ["Si", 0.1667, 0.1667, 0.1728], ["Si", 0.3333, 0.5, 0.1728], ["Si", 0.5, 0.8333, 0.1728], ["Si", 0.5, 0.3333, 0.1728], ["Si", 0.6667, 0.6667, 0.1728], ["Si", 0.8333, 0.0, 0.1728], ["Si", 0.6667, 0.1667, 0.1728], ["Si", 0.8333, 0.5, 0.1728], ["Si", 0.0, 0.8333, 0.1728], ["Si", 0.0, 0.3333, 0.1728], ["C", 1.0, 0.5, 0.187], ["C", 0.1667, 0.8333, 0.187], ["C", 0.0, 0.0, 0.187], ["C", 0.1667, 0.3333, 0.187], ["C", 0.3333, 0.6667, 0.187], ["C", 0.3333, 0.1667, 0.187], ["C", 0.5, 0.5, 0.187], ["C", 0.6667, 0.8333, 0.187], ["C", 0.5, 1.0, 0.187], ["C", 0.6667, 0.3333, 0.187], ["C", 0.8333, 0.6667, 0.187], ["C", 0.8333, 0.1667, 0.187], ["Si", 1.0, 0.5, 0.2303], ["Si", 0.1667, 0.8333, 0.2303], ["Si", 0.0, 0.0, 0.2303], ["Si", 0.1667, 0.3333, 0.2303], ["Si", 0.3333, 0.6667, 0.2303], ["Si", 0.3333, 0.1667, 0.2303], ["Si", 0.5, 0.5, 0.2303], ["Si", 0.6667, 0.8333, 0.2303], ["Si", 0.5, 1.0, 0.2303], ["Si", 0.6667, 0.3333, 0.2303], ["Si", 0.8333, 0.6667, 0.2303], ["Si", 0.8333, 0.1667, 0.2303], ["C", 0.1667, 0.6667, 0.2448], ["C", 0.3333, 0.0, 0.2448], ["C", 0.1667, 0.1667, 0.2448], ["C", 0.3333, 0.5, 0.2448], ["C", 0.5, 0.8333, 0.2448], ["C", 0.5, 0.3333, 0.2448], ["C", 0.6667, 0.6667, 0.2448], ["C", 0.8333, 0.0, 0.2448], ["C", 0.6667, 0.1667, 0.2448], ["C", 0.8333, 0.5, 0.2448], ["C", 0.0, 0.8333, 0.2448], ["C", 0.0, 0.3333, 0.2448], ["H", 0.1667, 0.6667, 0.2692], ["H", 0.3333, 0.0, 0.2692], ["H", 0.1667, 0.1667, 0.2692], ["H", 0.3333, 0.5, 0.2692], ["H", 0.5, 0.8333, 0.2692], ["H", 0.5, 0.3333, 0.2692], ["H", 0.6667, 0.6667, 0.2692], ["H", 0.8333, 0.0, 0.2692], ["H", 0.6667, 0.1667, 0.2692], ["H", 0.8333, 0.5, 0.2692], ["H", 0.0, 0.8333, 0.2692], ["H", 0.0, 0.3333, 0.2692], ["O", 0.0025, 0.6834, 0.7788], ["Sn", 0.5801, 0.7076, 0.7698], ["O", 0.8077, 0.151, 0.6636], ["O", 0.411, 0.9358, 0.9038], ["Sn", 0.957, 0.3477, 0.752], ["O", 0.7026, 0.1068, 0.8446], ["O", 0.68, 0.3512, 0.9606], ["O", 0.1028, 0.2919, 0.7389], ["O", 0.2564, 0.881, 0.7851], ["O", 0.3199, 0.6645, 0.8998], ["O", 0.5855, 0.7267, 0.9077], ["Hf", 0.0049, 0.5897, 0.8202], ["O", 0.3312, 0.6685, 0.7231], ["O", 0.9041, 0.0197, 0.8486], ["O", 0.3297, 0.1671, 0.6638], ["Hf", 0.1009, 0.9002, 0.7568], ["O", 0.177, 0.8271, 0.665], ["O", 0.1297, 0.2882, 0.8648], ["O", 0.5009, 0.4948, 0.6652], ["Hf", 0.4364, 0.5964, 0.8749], ["O", 0.0569, 0.5514, 0.7325], ["O", 0.5519, 0.0985, 0.795], ["O", 0.6437, 0.4771, 0.7268], ["Hf", 0.5557, 0.1215, 0.8766], ["O", 0.1188, 0.5125, 0.7887], ["O", 0.6419, 0.7459, 0.7253], ["Hf", 0.843, 0.8385, 0.6968], ["Hf", 0.4748, 0.8106, 0.9309], ["O", 0.1719, 0.3352, 0.9615], ["O", 0.5516, 0.2544, 0.843], ["Sn", 0.5097, 0.3564, 0.6949], ["O", 0.541, 0.8034, 0.8523], ["Hf", 0.1757, 0.4146, 0.8265], ["Sn", 0.9171, 0.0566, 0.8004], ["O", 0.816, 0.4012, 0.7744], ["Hf", 0.3204, 0.0374, 0.9321], ["O", 0.1594, 0.8567, 0.9597], ["O", 0.8245, 0.3002, 0.718], ["O", 0.6451, 0.6296, 0.8576], ["Hf", 0.3563, 0.0924, 0.8085], ["O", 0.2025, 0.6092, 0.8446], ["Sn", 0.8076, 0.5685, 0.7544], ["O", 0.993, 0.5028, 0.9638], ["Hf", 0.2202, 0.7657, 0.876], ["O", 0.7852, 0.4822, 0.8269], ["O", 0.0248, 0.3764, 0.9067], ["Sn", 0.3077, 0.0038, 0.6933], ["O", 0.3876, 0.4796, 0.835], ["O", 0.5157, 0.5048, 0.9633], ["O", 0.3348, 0.6788, 0.6648], ["Hf", 0.736, 0.2716, 0.813], ["O", 0.0156, 0.514, 0.6641], ["O", 0.9967, 0.9977, 0.664], ["O", 0.493, 0.2122, 0.9095], ["Sn", 0.5358, 0.9211, 0.8166], ["Hf", 0.2893, 0.3115, 0.7631], ["Hf", 0.8847, 0.4294, 0.9256], ["O", 0.8502, 0.1901, 0.7855], ["O", 0.4007, 0.4349, 0.9044], ["Hf", 0.0986, 0.1736, 0.7], ["O", 0.474, 0.9848, 0.9602], ["O", 0.9859, 0.9886, 0.9616], ["O", 0.5786, 0.9689, 0.7171], ["Sn", 0.7299, 0.8415, 0.8727], ["O", 0.7578, 0.2692, 0.8932], ["O", 0.8973, 0.8579, 0.898], ["Hf", 0.5652, 0.4126, 0.9304], ["O", 0.124, 0.2452, 0.7987], ["O", 0.0636, 0.7507, 0.8474], ["O", 0.6497, 0.3185, 0.6652], ["Hf", 0.2366, 0.7017, 0.7625], ["O", 0.4484, 0.3133, 0.7956], ["O", 0.7174, 0.0024, 0.9007], ["O", 0.3487, 0.6782, 0.9624], ["O", 0.3963, 0.5201, 0.769], ["Hf", 0.5119, 0.7872, 0.6982], ["O", 0.669, 0.8272, 0.6652], ["O", 0.4328, 0.7713, 0.7834], ["O", 0.6616, 0.8595, 0.9619], ["Hf", 0.0969, 0.0415, 0.8769], ["O", 0.4903, 0.1657, 0.7119], ["Hf", 0.5858, 0.4691, 0.8252], ["O", 0.8471, 0.6855, 0.9641], ["O", 0.1576, 0.9048, 0.9], ["O", 0.1477, 0.313, 0.6649], ["O", 0.8393, 0.1794, 0.9613], ["O", 0.2192, 0.0781, 0.8414], ["Sn", 0.8392, 0.0165, 0.9387], ["O", 0.3239, 0.3021, 0.7176], ["O", 0.9465, 0.3607, 0.8366], ["O", 0.3606, 0.1885, 0.9638], ["Hf", 0.159, 0.6474, 0.6937], ["O", 0.2207, 0.8285, 0.7241], ["O", 0.2488, 0.103, 0.7705], ["Sn", 0.6694, 0.156, 0.6941], ["O", 0.6985, 0.8926, 0.7973], ["O", 0.9133, 0.7513, 0.7292], ["Hf", 0.9637, 0.7504, 0.9265], ["O", 0.9015, 0.0294, 0.7146], ["O", 0.4838, 0.9957, 0.6646], ["Hf", 0.184, 0.3229, 0.9173], ["O", 0.3945, 0.9513, 0.8448], ["O", 0.988, 0.1293, 0.9064], ["O", 0.9591, 0.9234, 0.7807], ["O", 0.1437, 0.0142, 0.7141], ["O", 0.2254, 0.1546, 0.9119], ["O", 0.6843, 0.6059, 0.7872], ["Hf", 0.9011, 0.2148, 0.8742], ["O", 0.8382, 0.6925, 0.6649], ["O", 0.0362, 0.6304, 0.9068], ["O", 0.766, 0.5356, 0.9145]]}, "structure_after_r2scan": {"lattice_angstrom": [[9.228, 5.328, 0.0], [-9.228, 5.328, 0.0], [0.0, 0.0, 43.723]], "sites_fractional": [["Si", 0.9978, 0.4958, 0.6271], ["Si", 0.1643, 0.827, 0.6261], ["Si", 0.999, 0.9967, 0.6263], ["Si", 0.1608, 0.3274, 0.6281], ["Si", 0.3322, 0.664, 0.6265], ["Si", 0.329, 0.1633, 0.626], ["Si", 0.4987, 0.496, 0.6283], ["Si", 0.6681, 0.8297, 0.627], ["Si", 0.4952, 0.9974, 0.6255], ["Si", 0.6632, 0.3286, 0.6273], ["Si", 0.8326, 0.6665, 0.6282], ["Si", 0.8274, 0.1608, 0.627], ["C", 0.1654, 0.6626, 0.6121], ["C", 0.3288, 0.9962, 0.6121], ["C", 0.1644, 0.1643, 0.6123], ["C", 0.331, 0.4961, 0.614], ["C", 0.5002, 0.8313, 0.6132], ["C", 0.4976, 0.3302, 0.613], ["C", 0.6642, 0.6625, 0.6129], ["C", 0.832, 0.9965, 0.6125], ["C", 0.6629, 0.1636, 0.6121], ["C", 0.8308, 0.4974, 0.6139], ["C", 0.9997, 0.8302, 0.6125], ["C", 0.9959, 0.3288, 0.613], ["Si", 0.1663, 0.6658, 0.5691], ["Si", 0.3321, 0.9994, 0.5689], ["Si", 0.1661, 0.1664, 0.5692], ["Si", 0.3328, 0.4991, 0.5699], ["Si", 0.5004, 0.8329, 0.5694], ["Si", 0.4997, 0.3331, 0.5695], ["Si", 0.6662, 0.6657, 0.5696], ["Si", 0.8331, 0.9993, 0.5693], ["Si", 0.6662, 0.1664, 0.5691], ["Si", 0.8327, 0.4995, 0.5699], ["Si", 1.0, 0.8327, 0.5693], ["Si", 0.9992, 0.3324, 0.5697], ["C", 0.1667, 0.5, 0.5549], ["C", 0.3333, 0.8333, 0.5549], ["C", 0.1667, 1.0, 0.5549], ["C", 0.3333, 0.3333, 0.5549], ["C", 0.5, 0.6667, 0.5549], ["C", 0.5, 0.1667, 0.5549], ["C", 0.6667, 0.5, 0.5549], ["C", 0.8333, 0.8333, 0.5549], ["C", 0.6667, 1.0, 0.5549], ["C", 0.8333, 0.3333, 0.5549], ["C", 0.0, 0.6667, 0.5549], ["C", 0.0, 0.1667, 0.5549], ["Si", 0.1667, 0.5, 0.5116], ["Si", 0.3333, 0.8333, 0.5116], ["Si", 0.1667, 1.0, 0.5116], ["Si", 0.3333, 0.3333, 0.5116], ["Si", 0.5, 0.6667, 0.5116], ["Si", 0.5, 0.1667, 0.5116], ["Si", 0.6667, 0.5, 0.5116], ["Si", 0.8333, 0.8333, 0.5116], ["Si", 0.6667, 1.0, 0.5116], ["Si", 0.8333, 0.3333, 0.5116], ["Si", 0.0, 0.6667, 0.5116], ["Si", 0.0, 0.1667, 0.5116], ["C", 0.1667, 0.6667, 0.4972], ["C", 0.3333, 0.0, 0.4972], ["C", 0.1667, 0.1667, 0.4972], ["C", 0.3333, 0.5, 0.4972], ["C", 0.5, 0.8333, 0.4972], ["C", 0.5, 0.3333, 0.4972], ["C", 0.6667, 0.6667, 0.4972], ["C", 0.8333, 0.0, 0.4972], ["C", 0.6667, 0.1667, 0.4972], ["C", 0.8333, 0.5, 0.4972], ["C", 0.0, 0.8333, 0.4972], ["C", 0.0, 0.3333, 0.4972], ["Si", 0.1667, 0.6667, 0.454], ["Si", 0.3333, 0.0, 0.454], ["Si", 0.1667, 0.1667, 0.454], ["Si", 0.3333, 0.5, 0.454], ["Si", 0.5, 0.8333, 0.454], ["Si", 0.5, 0.3333, 0.454], ["Si", 0.6667, 0.6667, 0.454], ["Si", 0.8333, 0.0, 0.454], ["Si", 0.6667, 0.1667, 0.454], ["Si", 0.8333, 0.5, 0.454], ["Si", 0.0, 0.8333, 0.454], ["Si", 0.0, 0.3333, 0.454], ["C", 1.0, 0.5, 0.4397], ["C", 0.1667, 0.8333, 0.4397], ["C", 0.0, 0.0, 0.4397], ["C", 0.1667, 0.3333, 0.4397], ["C", 0.3333, 0.6667, 0.4397], ["C", 0.3333, 0.1667, 0.4397], ["C", 0.5, 0.5, 0.4397], ["C", 0.6667, 0.8333, 0.4397], ["C", 0.5, 1.0, 0.4397], ["C", 0.6667, 0.3333, 0.4397], ["C", 0.8333, 0.6667, 0.4397], ["C", 0.8333, 0.1667, 0.4397], ["Si", 1.0, 0.5, 0.3964], ["Si", 0.1667, 0.8333, 0.3964], ["Si", 0.0, 0.0, 0.3964], ["Si", 0.1667, 0.3333, 0.3964], ["Si", 0.3333, 0.6667, 0.3964], ["Si", 0.3333, 0.1667, 0.3964], ["Si", 0.5, 0.5, 0.3964], ["Si", 0.6667, 0.8333, 0.3964], ["Si", 0.5, 1.0, 0.3964], ["Si", 0.6667, 0.3333, 0.3964], ["Si", 0.8333, 0.6667, 0.3964], ["Si", 0.8333, 0.1667, 0.3964], ["C", 0.1667, 0.6667, 0.382], ["C", 0.3333, 0.0, 0.382], ["C", 0.1667, 0.1667, 0.382], ["C", 0.3333, 0.5, 0.382], ["C", 0.5, 0.8333, 0.382], ["C", 0.5, 0.3333, 0.382], ["C", 0.6667, 0.6667, 0.382], ["C", 0.8333, 0.0, 0.382], ["C", 0.6667, 0.1667, 0.382], ["C", 0.8333, 0.5, 0.382], ["C", 0.0, 0.8333, 0.382], ["C", 0.0, 0.3333, 0.382], ["H", 0.1667, 0.6667, 0.3575], ["H", 0.3333, 0.0, 0.3575], ["H", 0.1667, 0.1667, 0.3575], ["H", 0.3333, 0.5, 0.3575], ["H", 0.5, 0.8333, 0.3575], ["H", 0.5, 0.3333, 0.3575], ["H", 0.6667, 0.6667, 0.3575], ["H", 0.8333, 0.0, 0.3575], ["H", 0.6667, 0.1667, 0.3575], ["H", 0.8333, 0.5, 0.3575], ["H", 0.0, 0.8333, 0.3575], ["H", 0.0, 0.3333, 0.3575], ["Si", 0.0007, 0.5031, 0.0004], ["Si", 0.1662, 0.8376, 0.9986], ["Si", 0.0007, 0.0001, 0.0002], ["Si", 0.1694, 0.3349, 0.9991], ["Si", 0.3365, 0.6685, 0.0002], ["Si", 0.3394, 0.1725, 0.0007], ["Si", 0.5037, 0.5023, 0.0001], ["Si", 0.667, 0.8378, 0.0009], ["Si", 0.4971, 0.9992, 0.9986], ["Si", 0.6698, 0.3376, 0.9988], ["Si", 0.8363, 0.6714, 0.0003], ["Si", 0.8356, 0.1731, 0.9996], ["C", 0.1689, 0.671, 0.0131], ["C", 0.3335, 0.0016, 0.0138], ["C", 0.1684, 0.168, 0.0136], ["C", 0.3351, 0.5009, 0.0139], ["C", 0.501, 0.8365, 0.0147], ["C", 0.5045, 0.3372, 0.0148], ["C", 0.6687, 0.6714, 0.014], ["C", 0.8352, 0.0046, 0.0139], ["C", 0.6662, 0.168, 0.0127], ["C", 0.8341, 0.5029, 0.0145], ["C", 0.0023, 0.8362, 0.0147], ["C", 0.0028, 0.3364, 0.0139], ["Si", 0.167, 0.6678, 0.057], ["Si", 0.3331, 0.9997, 0.0572], ["Si", 0.1669, 0.1667, 0.0572], ["Si", 0.3334, 0.4998, 0.0572], ["Si", 0.5001, 0.8341, 0.0576], ["Si", 0.5011, 0.334, 0.0576], ["Si", 0.6668, 0.6674, 0.0574], ["Si", 0.8336, 0.0009, 0.0575], ["Si", 0.6662, 0.1667, 0.0568], ["Si", 0.8329, 0.5002, 0.0574], ["Si", 0.0009, 0.8338, 0.0576], ["Si", 0.0005, 0.3337, 0.0573], ["C", 0.1667, 0.5, 0.0719], ["C", 0.3333, 0.8333, 0.0719], ["C", 0.1667, 1.0, 0.0719], ["C", 0.3333, 0.3333, 0.0719], ["C", 0.5, 0.6667, 0.0719], ["C", 0.5, 0.1667, 0.0719], ["C", 0.6667, 0.5, 0.0719], ["C", 0.8333, 0.8333, 0.0719], ["C", 0.6667, 1.0, 0.0719], ["C", 0.8333, 0.3333, 0.0719], ["C", 0.0, 0.6667, 0.0719], ["C", 0.0, 0.1667, 0.0719], ["Si", 0.1667, 0.5, 0.1152], ["Si", 0.3333, 0.8333, 0.1152], ["Si", 0.1667, 1.0, 0.1152], ["Si", 0.3333, 0.3333, 0.1152], ["Si", 0.5, 0.6667, 0.1152], ["Si", 0.5, 0.1667, 0.1152], ["Si", 0.6667, 0.5, 0.1152], ["Si", 0.8333, 0.8333, 0.1152], ["Si", 0.6667, 1.0, 0.1152], ["Si", 0.8333, 0.3333, 0.1152], ["Si", 0.0, 0.6667, 0.1152], ["Si", 0.0, 0.1667, 0.1152], ["C", 0.1667, 0.6667, 0.1296], ["C", 0.3333, 0.0, 0.1296], ["C", 0.1667, 0.1667, 0.1296], ["C", 0.3333, 0.5, 0.1296], ["C", 0.5, 0.8333, 0.1296], ["C", 0.5, 0.3333, 0.1296], ["C", 0.6667, 0.6667, 0.1296], ["C", 0.8333, 0.0, 0.1296], ["C", 0.6667, 0.1667, 0.1296], ["C", 0.8333, 0.5, 0.1296], ["C", 0.0, 0.8333, 0.1296], ["C", 0.0, 0.3333, 0.1296], ["Si", 0.1667, 0.6667, 0.1728], ["Si", 0.3333, 0.0, 0.1728], ["Si", 0.1667, 0.1667, 0.1728], ["Si", 0.3333, 0.5, 0.1728], ["Si", 0.5, 0.8333, 0.1728], ["Si", 0.5, 0.3333, 0.1728], ["Si", 0.6667, 0.6667, 0.1728], ["Si", 0.8333, 0.0, 0.1728], ["Si", 0.6667, 0.1667, 0.1728], ["Si", 0.8333, 0.5, 0.1728], ["Si", 0.0, 0.8333, 0.1728], ["Si", 0.0, 0.3333, 0.1728], ["C", 1.0, 0.5, 0.187], ["C", 0.1667, 0.8333, 0.187], ["C", 0.0, 0.0, 0.187], ["C", 0.1667, 0.3333, 0.187], ["C", 0.3333, 0.6667, 0.187], ["C", 0.3333, 0.1667, 0.187], ["C", 0.5, 0.5, 0.187], ["C", 0.6667, 0.8333, 0.187], ["C", 0.5, 1.0, 0.187], ["C", 0.6667, 0.3333, 0.187], ["C", 0.8333, 0.6667, 0.187], ["C", 0.8333, 0.1667, 0.187], ["Si", 1.0, 0.5, 0.2303], ["Si", 0.1667, 0.8333, 0.2303], ["Si", 0.0, 0.0, 0.2303], ["Si", 0.1667, 0.3333, 0.2303], ["Si", 0.3333, 0.6667, 0.2303], ["Si", 0.3333, 0.1667, 0.2303], ["Si", 0.5, 0.5, 0.2303], ["Si", 0.6667, 0.8333, 0.2303], ["Si", 0.5, 1.0, 0.2303], ["Si", 0.6667, 0.3333, 0.2303], ["Si", 0.8333, 0.6667, 0.2303], ["Si", 0.8333, 0.1667, 0.2303], ["C", 0.1667, 0.6667, 0.2448], ["C", 0.3333, 0.0, 0.2448], ["C", 0.1667, 0.1667, 0.2448], ["C", 0.3333, 0.5, 0.2448], ["C", 0.5, 0.8333, 0.2448], ["C", 0.5, 0.3333, 0.2448], ["C", 0.6667, 0.6667, 0.2448], ["C", 0.8333, 0.0, 0.2448], ["C", 0.6667, 0.1667, 0.2448], ["C", 0.8333, 0.5, 0.2448], ["C", 0.0, 0.8333, 0.2448], ["C", 0.0, 0.3333, 0.2448], ["H", 0.1667, 0.6667, 0.2692], ["H", 0.3333, 0.0, 0.2692], ["H", 0.1667, 0.1667, 0.2692], ["H", 0.3333, 0.5, 0.2692], ["H", 0.5, 0.8333, 0.2692], ["H", 0.5, 0.3333, 0.2692], ["H", 0.6667, 0.6667, 0.2692], ["H", 0.8333, 0.0, 0.2692], ["H", 0.6667, 0.1667, 0.2692], ["H", 0.8333, 0.5, 0.2692], ["H", 0.0, 0.8333, 0.2692], ["H", 0.0, 0.3333, 0.2692], ["O", 0.004, 0.6696, 0.7772], ["Sn", 0.588, 0.6927, 0.7707], ["O", 0.8089, 0.1469, 0.6637], ["O", 0.4203, 0.9282, 0.9041], ["Sn", 0.95, 0.3199, 0.7494], ["O", 0.708, 0.0954, 0.8447], ["O", 0.6768, 0.3444, 0.9608], ["O", 0.1074, 0.2808, 0.7385], ["O", 0.2594, 0.8648, 0.7842], ["O", 0.3275, 0.6558, 0.9037], ["O", 0.589, 0.7112, 0.9079], ["Hf", 0.9964, 0.5638, 0.817], ["O", 0.33, 0.6451, 0.7233], ["O", 0.9054, 0.0029, 0.8486], ["O", 0.3246, 0.1597, 0.6644], ["Hf", 0.1038, 0.8849, 0.7561], ["O", 0.1763, 0.8181, 0.6647], ["O", 0.1289, 0.261, 0.8646], ["O", 0.5014, 0.4913, 0.6661], ["Hf", 0.4334, 0.5854, 0.8739], ["O", 0.0576, 0.5285, 0.7326], ["O", 0.5568, 0.0801, 0.7946], ["O", 0.639, 0.4586, 0.7275], ["Hf", 0.5588, 0.1109, 0.8768], ["O", 0.1374, 0.5151, 0.7925], ["O", 0.6483, 0.7329, 0.7264], ["Hf", 0.8498, 0.8342, 0.6965], ["Hf", 0.4835, 0.8038, 0.9318], ["O", 0.1723, 0.3291, 0.9617], ["O", 0.5513, 0.2371, 0.8423], ["Sn", 0.5102, 0.3445, 0.694], ["O", 0.5523, 0.7935, 0.8527], ["Hf", 0.1843, 0.3979, 0.8276], ["Sn", 0.9236, 0.0405, 0.8007], ["O", 0.8329, 0.3927, 0.7751], ["Hf", 0.3263, 0.0306, 0.9322], ["O", 0.1612, 0.852, 0.9599], ["O", 0.801, 0.2773, 0.7199], ["O", 0.6465, 0.6139, 0.8568], ["Hf", 0.3592, 0.0729, 0.8078], ["O", 0.2535, 0.5883, 0.8509], ["Sn", 0.8101, 0.5517, 0.7529], ["O", 0.9918, 0.5012, 0.9635], ["Hf", 0.2303, 0.7476, 0.8778], ["O", 0.7826, 0.4589, 0.8268], ["O", 0.0301, 0.3644, 0.9058], ["Sn", 0.3078, 0.9905, 0.6923], ["O", 0.3899, 0.444, 0.8371], ["O", 0.5176, 0.499, 0.9631], ["O", 0.3356, 0.6718, 0.6648], ["Hf", 0.7377, 0.252, 0.8124], ["O", 0.0128, 0.5067, 0.6642], ["O", 0.9997, 0.9943, 0.6638], ["O", 0.4983, 0.2061, 0.909], ["Sn", 0.5416, 0.9049, 0.8169], ["Hf", 0.2953, 0.2958, 0.7634], ["Hf", 0.8899, 0.4163, 0.9253], ["O", 0.8556, 0.1735, 0.7853], ["O", 0.3999, 0.4247, 0.9046], ["Hf", 0.1074, 0.1658, 0.6987], ["O", 0.476, 0.9809, 0.9607], ["O", 0.9881, 0.9885, 0.9624], ["O", 0.5685, 0.9424, 0.7141], ["Sn", 0.7347, 0.8215, 0.8739], ["O", 0.7611, 0.2536, 0.8935], ["O", 0.9097, 0.8429, 0.8959], ["Hf", 0.57, 0.409, 0.9302], ["O", 0.1294, 0.2297, 0.7981], ["O", 0.0829, 0.7153, 0.8459], ["O", 0.6495, 0.312, 0.6653], ["Hf", 0.2434, 0.6861, 0.7624], ["O", 0.4544, 0.2934, 0.7941], ["O", 0.7226, 0.9875, 0.9011], ["O", 0.3543, 0.6762, 0.9633], ["O", 0.4035, 0.5041, 0.7722], ["Hf", 0.511, 0.757, 0.6983], ["O", 0.672, 0.8227, 0.6654], ["O", 0.4407, 0.7586, 0.783], ["O", 0.6661, 0.8564, 0.9624], ["Hf", 0.1022, 0.0311, 0.8762], ["O", 0.4867, 0.1509, 0.7116], ["Hf", 0.5832, 0.4481, 0.8251], ["O", 0.8486, 0.6845, 0.9634], ["O", 0.1675, 0.8937, 0.8992], ["O", 0.1496, 0.3112, 0.6652], ["O", 0.84, 0.1788, 0.9612], ["O", 0.2193, 0.0544, 0.8403], ["Sn", 0.8426, 0.0155, 0.94], ["O", 0.3272, 0.2921, 0.7176], ["O", 0.956, 0.3485, 0.8366], ["O", 0.3604, 0.1815, 0.9636], ["Hf", 0.1598, 0.633, 0.6936], ["O", 0.2217, 0.8115, 0.7235], ["O", 0.2506, 0.0863, 0.7697], ["Sn", 0.6599, 0.1352, 0.6928], ["O", 0.7048, 0.8775, 0.7975], ["O", 0.9142, 0.7377, 0.7285], ["Hf", 0.9727, 0.7399, 0.9266], ["O", 0.9097, 0.0251, 0.7151], ["O", 0.4816, 0.9983, 0.6634], ["Hf", 0.1878, 0.311, 0.9179], ["O", 0.4013, 0.9358, 0.8446], ["O", 0.9896, 0.1158, 0.9072], ["O", 0.9637, 0.9049, 0.7816], ["O", 0.1434, 0.9984, 0.7132], ["O", 0.2281, 0.1425, 0.9117], ["O", 0.6911, 0.589, 0.787], ["Hf", 0.9038, 0.1979, 0.8741], ["O", 0.8392, 0.6872, 0.6649], ["O", 0.0453, 0.6195, 0.9069], ["O", 0.7751, 0.5257, 0.9145]]}, "definitions": "The barrier for holes is the channel's valence edge less the insulator's, and that for electrons is the insulator's conduction edge less the channel's. By our own rule, the glass's valence edge passes over one filled level for every 20 anions, which in oxides usually puts it 0.2 to 0.7 eV under the highest, and with nitrogen can put it further. Its conduction edge passes over up to as many empty levels that are spread over fewer than ten atoms.", "run_times": ["r²SCAN and HSE06 on the channel's crystal (8 atoms): 8 s on 16 vCPUs (Intel Xeon).", "melt, quench and vibrations of the glass with PET-MAD, 6 runs (102 atoms): 1,607 to 2,035 s each on 4 vCPUs (AMD EPYC).", "r²SCAN relaxation of the glass in the DFT code, 6 runs (102 atoms): 215 to 489 s each on 16 vCPUs (AMD EPYC, Intel Xeon).", "levels of the glass in the DFT code, once with HSE06 and twice with dielectric-dependent PBE0, 6 runs (102 atoms): 404 to 1,233 s each on 16 vCPUs (AMD EPYC, Intel Xeon).", "melt and quench of the insulator on the channel with PET-MAD, 10 runs (279 atoms): 1,294 to 2,071 s each on 16 vCPUs (AMD EPYC).", "r²SCAN relaxation of the stack in the DFT code, 10 runs (375 atoms): 292 to 770 s each on 16 vCPUs (AMD EPYC, Intel Xeon)."]}